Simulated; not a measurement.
{"formula": "Cs2Sr2IrO6", "space_group": "C2/m", "property": "refractive index and optical absorption", "method": {"name": "r²SCAN by independent particles, moved to HSE06's gap, without excitons, local fields, phonons or spin–orbit coupling", "program": "dft", "known_error": "We have no test on magnets, and in our tests on 54 other crystals with direct gaps over 1.2 eV, it missed the refractive index measured below the gap by 3% on average."}, "notes": ["Spin–orbit coupling, which is left out, may change the gap and this spectrum.", "The onsets share the error of HSE06's gap. In our one test on a magnet of a 4d or 5d metal HSE06's gap was about 2 eV wider than the measured one, and in 44 magnetic insulators of 3d metals it missed by 0.7 eV on average.", "The remaining notes are on the crystal's structure and ground state.", "With spin–orbit coupling a gap in r²SCAN is usually too narrow, so it needn't be nearer the real one than the gap without.", "The magnetic orders were compared without spin–orbit coupling, which is strong on Ir, and can change which is lowest.", "r²SCAN can choose the wrong magnetic order, or give one to a crystal that really has none."], "caution": "Some of these results are doubtful; see the notes after them.", "structure": {"cell": {"a": 6.168, "b": 10.386, "c": 7.073, "beta": 105.43}, "sites": [["Cs", "4g", 0, 0.1681, 0], ["Sr", "4h", 0, 0.3368, 0.5], ["Ir", "2c", 0, 0, 0.5], ["O", "4i", 0.2112, 0, 0.3345], ["O", "8j", 0.1833, 0.1357, 0.6582]], "relaxed_in": "r²SCAN", "starting_structure": "a calculated one from the Alexandria database"}, "values": {"refractive_index_at_long_wavelengths": 2.03, "electronic_permittivity": 4.14, "refractive_index_at_589_nm": 2.23, "refractive_index_at_589_nm_by_polarisation": {"at 42° from c": 2.17, "at 27° from a": 2.21, "along b": 2.31}, "birefringence_at_long_wavelengths": 0.071, "birefringence_at_589_nm": 0.137, "abbe_number": null, "onset_of_direct_absorption_at_1_per_μm_eV": 2.43, "onset_above_band_gap_eV": 0.1, "onset_of_direct_absorption_at_10_per_μm_eV": 2.53, "direct_absorption_at_589_nm_per_μm": 0, "efficiency_of_an_ideal_solar_cell_0.5_μm_thick_by_direct_absorption_percent": 9.8}, "ground_state": {"method": "r²SCAN", "program": "dft", "energy_above_hull_meV_per_atom": 64, "magnetic_order": "antiferromagnetic"}, "notes_on_the_results": {"notes": ["Every transition is moved up by 1.20 eV, which makes the least direct gap 2.34 eV, as in HSE06. That is also its band gap, to within 0.02 eV.", "The transition across r²SCAN's least direct gap is forbidden or nearly so: its Kane energy 2|p|²/m is under 0.01 eV. No transition at that point up to 3.0 eV higher has a mean Kane energy of 1 eV.", "Some polarisation reaches 1 per μm at 2.42 eV, and at 2.50 eV all of them do, a spread of 0.08 eV. The first polarisation lies at 3° from a and the last perpendicular to the ab plane, 88° apart.", "Up to 9 eV, the mean ε₂, smoothed by 0.1 eV, has 5 peaks, of which the lowest in energy and the most prominent are 2.6 at 2.6 eV, 8.6 at 3.7 eV, 4.2 at 7.0 eV and 5.0 at 8.5 eV.", "The mean index rises by 0.7638 from 656 to 486 nm, for an Abbe number of 1.6, which doesn't count, since the crystal absorbs at or near those wavelengths.", "Sunlight (AM1.5G) offers 8.5 mA/cm² above the band gap of 2.33 eV, of which a film 500 nm thick on a mirror, with no reflection at its front, absorbs 5.3. With only the radiative loss of a perfect absorber with that gap, a film's efficiency would be 9.8%. That is as uncertain as the absorption near the edge.", "The shift exceeds the gap that it corrects, so the strength of the absorption near the edge is uncertain. Where that absorption is strong, the index is uncertain too, even at long wavelengths. In a magnet one shift for all transitions is crude, and those within an ion's own shell, which colour many such crystals, are missing. If p, d or f levels of Ir form a band edge, spin–orbit coupling mixes them, which can brighten a weak or forbidden transition, though not one that parity forbids, and can shrink the spread between polarisations.", "The remaining notes are on the crystal's structure and ground state.", "Without a U, the gap in r²SCAN of a compound with moments on an open d shell can be several times too narrow."]}, "run_times": {"this_property": ["HSE06 single point with band energies (22 atoms, 18 k-points, bands at 8 k-points, spin-polarised): 2.0 min on 16 vCPUs (Intel Xeon).", "r²SCAN single point with independent-particle optics (22 atoms, 96 k-points, 48-point k-mesh for the optics, 205 bands, k·p interpolation between the k-points, spin-polarised): 3.2 min on 16 vCPUs (Intel Xeon).", "r²SCAN single point with independent-particle optics (22 atoms, 96 k-points, 1 k-point for the optics, 61 empty bands, spin-polarised): 80 s on 16 vCPUs (Intel Xeon).", "Together these used 1.8 vCPU-hours."]}}